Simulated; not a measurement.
{"formula": "CsIrPoO6", "space_group": "Imma", "property": "orbital make-up of the electronic states", "method": {"name": "r²SCAN, with Löwdin's projections of the states", "program": "our DFT code", "known_error": "In our tests on 61 crystals, our DFT code and VASP agreed within 0.05 eV on a centre and 1 point on a share nine times in ten, but another choice of orbitals often changes a share by 10 to 60% of itself, and typically moves a centre by 0.1 eV, or by 0.3 for an early metal's d and 0.7 for a metal's p."}, "notes": ["Our DFT code projects the states on free atoms' orbitals, made orthogonal by Löwdin's method, and our own script averages over energy, so counts and shares are approximate.", "A shell's centre is the mean energy of the middle 80% of its filled states, over all its element's atoms, and its marks are the means around their 10% and 90% points. Its count includes its share of the bonds, so a formally empty shell has one too.", "What a shell has below the lowest energy that is counted, as in the 2s bands of N, O and F, is left out, so its count can be short.", "Energies are from the Fermi level, and states are counted down to −12 eV, or −17 for Cs 5p. A shell may have gaps between its marks, so its centre is a mean and needn't be a level. Weight in a distant band can pull a mark far out, and the centre too.", "Densities of states are of both spins, and are converged to about 5%, except beside narrow peaks and in dips. Those at the Fermi level are averaged over about 0.1 eV, so beside a steep edge they take in its tail.", "The empty d shell of Cs isn't projected on, though those of Ca, Sr and Ba are. So the other atoms' figures take in part of that weight, and can read up to about a fifth higher than they would beside one of those three.", "The rest of the states lies in shells that aren't named, such as most elements' outer s, or in no orbital, as between the atoms. Most metals' empty p shells aren't projected on, so their neighbours' counts and shares take in part of that weight.", "These states are calculated without spin–orbit coupling, which would split Cs 5p, Ir 5d and Po 6p.", "The remaining notes are on the crystal's structure and ground state.", "Nearly all the compounds of Po from which the hull is built are copies of like elements' compounds, so a missing competing phase is likelier than usual.", "Without a U, r²SCAN can turn an insulating oxide or halide with moments into a metal.", "The magnetic orders were compared without spin–orbit coupling, which is strong on Ir, and can change which is lowest.", "r²SCAN can give a metal moments that are too large, or that the real one lacks, and can choose the wrong order."], "caution": "The crystal's structure or ground state is in some doubt; see the notes after the results.", "structure": {"cell": {"a": 7.313, "b": 7.616, "c": 10.406}, "sites": [["Cs", "4e", 0, 0.25, 0.6092], ["Ir", "4c", 0.25, 0.25, 0.25], ["Po", "4a", 0, 0, 0], ["O", "4e", 0, 0.25, 0.2983], ["O", "4e", 0, 0.25, 0.9162], ["O", "16j", 0.217, 0.0666, 0.1238]], "relaxed_in": "r²SCAN", "starting_structure": "a guess, made by putting other elements into another crystal's structure, with its cell estimated from like compounds, by learned potentials and a fit to DFT's volumes"}, "values": {"filled_shells": {"Cs 5p": {"electrons_per_atom": 6.0, "centre_eV": -6.87, "lower_mark_eV": -7.2, "upper_mark_eV": -5.9}, "Ir 5d": {"electrons_per_atom": 6.1, "centre_eV": -4.94, "lower_mark_eV": -7.7, "upper_mark_eV": -0.5}, "Po 6p": {"electrons_per_atom": 1.4, "centre_eV": -5.67, "lower_mark_eV": -7.7, "upper_mark_eV": -2.7}, "O 2p": {"electrons_per_atom": 4.8, "centre_eV": -3.35, "lower_mark_eV": -6.8, "upper_mark_eV": -1.2}}, "states_at_the_fermi_level_per_eV_per_atom": 0.22, "mean_states_per_eV_per_atom_in_ranges_from_the_fermi_level": {"−1.5 to 0 eV": 0.37, "−0.3 to 0 eV": 0.25, "0 to 0.3 eV": 0.27, "0 to 1.5 eV": 0.3}, "shares_at_the_fermi_level_percent": {"O 2p": 54, "Ir 5d": 35, "Po 6p": 2, "the rest": 9}, "states_at_the_fermi_level_per_eV_per_atom_of_its_element": {"Ir 5d": 0.69, "Po 6p": 0.031, "O 2p": 0.18}}, "ground_state": {"method": "r²SCAN", "program": "our DFT code", "energy_above_hull_meV_per_atom": 40, "magnetic_order": "antiferromagnetic"}, "notes_on_the_results": {"notes": ["Within 1.5 eV of the Fermi level the density of states, per eV and atom and averaged over about 0.1 eV, is highest (0.73) at −0.50 eV. It stays above half of that from −0.93 to −0.33 eV. Within 1.5 eV of the Fermi level it is lowest (0.019) at the upper end of that range.", "The remaining notes are on the crystal's structure and ground state.", "Spin–orbit coupling takes the ground state's density of states at the Fermi level from 0.22 to 0.26 per eV per atom.", "By the formula's charges, its Ir has four 5d electrons, and in an octahedron spin–orbit coupling usually leaves such an ion with no moment (J = 0). So the real crystal may well have no moments on Ir, and no order of them. In our tests K₂OsBr₆ and Ba₂YIrO₆ kept their moments even with the coupling, though both are really non-magnetic (Warzanowski et al., doi:10.1103/PhysRevB.108.125120, 2023; and Hammerath et al., arXiv:1707.06027, 2017)."]}, "run_times": {"this_property": ["Our DFT code, r²SCAN single point with density of states (36 atoms, 100 k-points, 567-point k-mesh for the density of states, spin-polarised): 3.1 min on 16 vCPUs (Intel Xeon)."]}}